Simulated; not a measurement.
{"formula": "La2Mg5", "space_group": "Ibam", "property": "Bader charges", "method": {"name": "r²SCAN, with Bader's analysis of the density", "program": "our DFT code", "known_error": "In our tests on over 100 crystals, our DFT code's and VASP's mean charges of an element differed by 0.01 e in the median, and by about 0.3 e at most, in perchlorates, where our DFT code's match a calculation with all the electrons."}, "notes": ["Sites are numbered by element in the order of the structure's list, and are given only where an element's atoms differ by 0.05 e or more.", "A Bader charge is not an oxidation state: in a salt it's usually smaller, and in an alloy it also counts how the atoms share the space.", "Our own script averages the atoms' charges, and gives any maximum of the density on a bond between two like atoms of a non-metal or metalloid to those atoms.", "Electrons between the atoms, as in an electride, count as an atom's unless the density has a maximum there."], "values": {"mean_charges_e": {"La": 0.74, "Mg": -0.3}, "charges_of_unlike_sites_e": {"Mg1": -0.71, "Mg2": -0.66, "Mg3": 0.27}, "mean_basin_volumes_Å3": {"La": 33.4, "Mg": 26.6}}, "structure": {"cell": {"a": 7.471, "b": 14.735, "c": 7.258}, "sites": [["La", "8j", 0.2072, 0.3901, 0], ["Mg", "4a", 0, 0, 0.25], ["Mg", "8g", 0, 0.2363, 0.25], ["Mg", "8j", 0.2442, 0.1297, 0]], "relaxed_in": "r²SCAN", "starting_structure": "a calculated one from the Alexandria database"}, "ground_state": {"method": "r²SCAN", "program": "our DFT code", "energy_above_hull_meV_per_atom": 91, "magnetic_order": "none"}, "run_times": {"this_property": ["Our DFT code, r²SCAN single point with Bader charges (14 atoms, 245 k-points): 18 s on 16 vCPUs (AMD EPYC)."]}}